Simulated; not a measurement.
{"step": "Al(CH3)2ClF* → Al(CH3)ClF* + CH3*", "face": "RuAl(100)", "about": "Part of a network of reactions for the thermal atomic layer deposition of RuAl on itself. The slab was cut from the crystal at rev-vdW-DF2's lattice (a = 2.993 Å), and is 8.8 Å thick, with its lowest 57% of atoms held and Al outermost. In rev-vdW-DF2 it had the lowest surface energy of 8 endings of 5 low-index faces that aren't polar, each in its smallest cell, at chemical potentials midway between those of the film's equilibria with its two neighbouring solids. In rev-vdW-DF2's tests of this slab with Cl, CO and an adatom, a finer k-mesh than the energies' moved an energy of adsorption by up to 0.02 eV (0.9%), a wider cell (where the site was the same) by 0.02 eV (0.9%), and more held layers by 0.02 eV (1.2%), where the percentages are of those energies' mean size.", "method": "Plane-wave PAW DFT in our DFT code. rev-vdW-DF2 made the structures and vibrations, from starts that learned potentials proposed, and r²SCAN+rVV10, optB88-vdW and RPBE are single points on those structures. optB88-vdW is close kin to rev-vdW-DF2, so their agreement shows little, and RPBE has no dispersion, so it binds large fragments too weakly. A star marks what is adsorbed. Each fragment is alone in its cell on a clean face, where a film that grows is crowded and rough. Energies are electronic, with no zero-point energy unless they say so. The slab is Al48Ru36, with its lowest 48 atoms held, in a cell of 1.07 nm² by 25 Å, with a dipole correction. Its k-mesh is 2×2 shifted for structures and 3×3 for energies, which are extrapolated from a Gaussian smearing of 0.2 eV. Each energy had a search for lower electronic states. rev-vdW-DF2's also tested for a magnet, and the other methods have spin only where it found one. Wavenumbers are with the slab held still, so by the reduced mass the stretch of a bond to one of its atoms is too low, by up to about half where that atom is much the lighter. Reactants and products are each at their lowest found, and apart, from runs that aren't among those timed here. Atoms count as bonded within 1.22 times the sum of their covalent radii plus 0.1 Å, and hollows of different stacking aren't told apart.", "search": "The learned potential PET-MAD began 18 scans and 40 guesses with the bonds half made, and refined the lowest, which it also tried at 24 other places. Another learned potential climbed from 32 copies of the lowest tops. DFT tried 1 of the lowest paths, and a lower one may exist. Moves between sites and conformers are taken to be faster than the step. One calculator jumped between all these structures, which is the likely cause of any warning on its trajectory's energy.", "known_errors": ["Against 15 barriers of small molecules on Ru, Rh, Ir and NiAl, derived from measurements (three are those of functionals that match molecular beams, one of them RPBE), the mean absolute error was 0.41 eV (46% of the mean size) in rev-vdW-DF2, 0.50 (55%) in r²SCAN+rVV10, 0.35 (39%) in optB88-vdW and 0.16 (18%) in RPBE. On average rev-vdW-DF2 put the 7 from the gas 0.56 eV (77%) too low, the 5 splittings on the surface 0.29 eV (31%) too low and the 3 recombinations 0.28 eV (22%) too high. In rev-vdW-DF2, 29 differences between them of over 0.2 eV (0.87 on average) were 58% off, and 86% had the right sign. So rev-vdW-DF2 missed our pass mark (0.2 eV and 25%, with differences under 50% off and 85% right in sign). RPBE met it. Trends between faces are barely tested. No measured case had a halogen, a precursor or a large ligand, or was on Mo or a silicide.", "In all 26 whole reactions that were checked against tabulated enthalpies (of metal halides, carbonyls and RuO₄), all four methods put the way from the gaseous precursor to the film too far uphill, by a mean 1.6 to 1.9 eV a molecule (47% to 57% of the mean size). Their spread doesn't show this error, and how it's shared among the steps is unknown.", "A random 162 steps were searched again on PET-MAD alone, about three times as hard and from another seed. In rev-vdW-DF2 its top was over 0.1 eV lower (about 14% of a typical barrier) in 24, and that much higher in 11. Only 10 of the lower ones were converged saddles that lead to the products, and those were at most 0.5 eV lower.", "As a test of the program alone, VASP made r²SCAN+rVV10 single points on the same structures for 1099 steps of smaller fragments without spin. Its barriers differed from our DFT code's by a mean 0.004 eV (0.6% of their mean size), and by at most 0.03."], "outcome": "The top is a saddle that was converged on DFT's forces, with a negative curvature along its mode. DFT relaxations from its two sides gave the structures before and after it. Those could stop at 0.05 eV/Å, so either may be a shelf and no true minimum.", "top_above_the_reactants_eV": {"rev-vdW-DF2": 0.5, "r²SCAN+rVV10": 0.53, "optB88-vdW": 0.55, "RPBE": 0.75, "range": "0.25 eV, 43% of their mean size (0.05 eV without RPBE)"}, "reaction_energy_eV": {"rev-vdW-DF2": -0.11, "r²SCAN+rVV10": -0.07, "optB88-vdW": -0.07, "RPBE": 0.01, "range": "0.12 eV, of values near zero (0.04 eV without RPBE)", "signs": "too near zero to tell"}, "rates": {"about": "By transition-state theory, at kT/h over the highest in free energy of the top and the two sides, with no tunnelling, diffusion or count of equivalent paths. Where two fragments meet, a constant is per site, and is to be multiplied by both coverages. The adsorbate's atoms vibrate harmonically on a rigid slab, with imaginary modes and those under 50 cm⁻¹ raised to that, which understates the entropy of what is loosely bound.", "°C": [200, 300, 400], "forward": {"rev-vdW-DF2_zero_point_change_to_the_top_eV": -0.03, "rev-vdW-DF2_prefactor_over_the_top_at_300_°C_per_s": "3.0e+11", "log10_rate_constant_per_s": {"rev-vdW-DF2": [6.5, 7.4, 8.0], "r²SCAN+rVV10": [6.2, 7.1, 7.8], "optB88-vdW": [5.9, 6.9, 7.6], "RPBE": [3.8, 5.2, 6.1], "range": [2.7, 2.2, 1.9], "range_without_RPBE": [0.6, 0.5, 0.4]}}, "backward": {"rev-vdW-DF2_zero_point_change_to_the_top_eV": -0.02, "rev-vdW-DF2_prefactor_over_the_top_at_300_°C_per_s": "1.6e+12", "log10_rate_constant_per_s": {"rev-vdW-DF2": [5.9, 7.0, 7.8], "r²SCAN+rVV10": [6.1, 7.2, 7.9], "optB88-vdW": [5.7, 6.9, 7.7], "RPBE": [4.5, 5.9, 6.8], "range": [1.6, 1.3, 1.1], "range_without_RPBE": [0.4, 0.3, 0.2]}}}, "in_rev-vdW-DF2": {"apart": {"Al(CH3)2ClF*": "Cl to 1 Al; F to 1 Al", "Al(CH3)ClF*": "Al to 4 Al and 1 Ru; Cl to 1 Al; F to 1 Al", "CH3*": "C to 1 Al"}, "along_the_path": {"before": {"eV_against_the_top_on_the_structures_mesh": -0.46, "parting_Al1–C2_Å": 2.09, "bonded": "Al to 4 Al and 1 Ru; C to 1 Al (×2); Cl to 1 Al; F to 1 Al"}, "top": {"eV_against_the_top_on_the_structures_mesh": 0.0, "parting_Al1–C2_Å": 3.59, "bonded": "Al to 4 Al and 1 Ru; C to 2 Al; Cl to 1 Al; F to 1 Al"}, "after": {"eV_against_the_top_on_the_structures_mesh": -0.61, "parting_Al1–C2_Å": 4.72, "bonded": "Al to 4 Al and 1 Ru; C to 1 Al; Cl to 1 Al; F to 1 Al"}}, "at_the_top": {"bonds_to_the_slab_Å": {"Al1–Ru(s)": [2.55], "Al1–Al(s)": [2.73, 2.8, 2.94, 2.98], "C2–Al(s)": [2.21, 2.34], "Cl10–Al(s)": [2.38], "F11–Al(s)": [1.88]}, "own_bonds_Å": {"Al1–C6": 1.97, "Al1–Cl10": 2.35, "Al1–F11": 1.86}, "bader_charge_e": -1.22, "bader_charges_e": {"Al1": 2.15, "C2": -0.81, "C6": -0.71, "Cl10": -0.89, "F11": -0.95}, "work_function_eV": {"clean": 3.36, "with_it": 3.93}, "d_band_centre_of_the_bonded_atoms_when_clean_eV": -1.24, "largest_move_of_a_slab_atom_Å": 0.55, "wavenumbers_cm-1": "197i 59 77 91 103 138 159 175 187 204 218 236 308 340 349 376 452 602 621 634 666 1160 1179 1362 1383 1395 1405 2835 2927 2931 2995 3004 3008", "structure_Å": "Al1 0.00 0.00 1.83; C2 1.69 -3.17 1.98; H3 0.71 -3.42 2.42; H4 2.12 -2.32 2.53; H5 2.28 -4.07 2.29; C6 -0.73 -1.04 3.34; H7 -0.01 -1.06 4.17; H8 -1.00 -2.08 3.10; H9 -1.65 -0.54 3.71; Cl10 -0.55 2.18 2.54; F11 1.83 0.25 2.03; Ru(s) -0.10 -0.11 -0.71; Al(s) -2.34 -0.52 0.06; Al(s) 0.47 -2.37 0.15; Al(s) -0.57 2.17 0.16; Al(s) 2.14 0.36 0.18; Al(s) 2.68 -3.74 0.09"}}, "run_times": ["a search for a fragment's poses with the learned potential PET-MAD (95 atoms): 497 s on 16 vCPUs (Intel Xeon).", "a search for a step's saddles with the learned potential PET-MAD (95 atoms): 1,350 s on 16 vCPUs (AMD EPYC).", "rev-vdW-DF2 search for a saddle and its ends in our DFT code, with the learned potential PET-MAD choosing the steps (95 atoms): 558 s on 16 vCPUs (AMD EPYC).", "rev-vdW-DF2 relaxation of a slab in our DFT code (84 atoms): 28 s on 16 vCPUs (AMD EPYC).", "rev-vdW-DF2 single point on a slab in our DFT code, with a search for lower electronic states, 3 runs (84 to 95 atoms): 19 to 211 s each on 16 vCPUs (AMD EPYC).", "r²SCAN+rVV10 single point on a slab in our DFT code, with a search for lower electronic states, 2 runs (84 to 95 atoms): 89 to 272 s each on 16 vCPUs (AMD EPYC, Intel Xeon).", "optB88-vdW single point on a slab in our DFT code, with a search for lower electronic states, 2 runs (84 to 95 atoms): 42 to 103 s each on 16 vCPUs (AMD EPYC, Intel Xeon).", "RPBE single point on a slab in our DFT code, with a search for lower electronic states, 2 runs (84 to 95 atoms): 21 to 42 s each on 16 vCPUs (AMD EPYC).", "searches for saddles and their ends with a learned potential, and not DFT (95 atoms): 25 s on one shared H100.", "rev-vdW-DF2 force constants of an adsorbate by finite differences in our DFT code, 2 runs (95 atoms): 339 to 732 s each on 16 vCPUs (AMD EPYC, Intel Xeon)."]}